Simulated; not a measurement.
{"formula": "BaCdPuO5", "space_group": "C2/c", "property": "magnetic ground state among collinear orders", "method": {"name": "r²SCAN+U (U = 1 eV on Pu)", "program": "dft", "known_error": "Our tests don't give its error for the magnetic order of a compound of Np or Pu, and it can choose the wrong order, or give one to a crystal that really has none."}, "notes": ["The moments are spins alone, and a site's is that within a sphere whose radius is about 0.4 of its atom's shortest bond.", "A label such as O1 counts that element's sites, in the structure's order.", "The values with spin–orbit coupling rest on a further run, with no atom moved and the spins started along c. All the others leave it out. A small change in an actinide's spin doesn't show that the coupling matters little.", "The moments on plutonium are the spins alone, without the orbital moment, which opposes the spin and is usually as large or larger. The real moments on plutonium, and their order, may be quite different, or they may vanish.", "With spin–orbit coupling a gap in r²SCAN+U is usually too narrow, so it needn't be nearer the real one than the gap without."], "caution": "Some of these results are doubtful; see the notes after them.", "values": {"magnetic_order": "antiferromagnetic", "kind_of_order_is_decided_in_this_method": true, "net_moment_μB_per_formula_unit": 0.0, "site_moments_μB": {"Pu": [2.03, -2.03], "O1": [0.07, -0.07], "O2": [0.12, -0.12], "O3": [0.07, -0.07]}, "with_spin_orbit": {"sizes_of_spin_moments_μB": {"Pu": 1.87}}, "without_it_on_the_same_k_points": {"sizes_of_spin_moments_μB": {"Pu": 2.03}}, "list_of_orders": [{"order": "the ground state's order (spins opposed in none of the Pu–Pu pairs at 4.16 Å and half at 6.33 Å)", "energy_meV_per_magnetic_atom": -2.5}, {"order": "parallel spins", "energy_meV_per_magnetic_atom": 0}, {"order": "spins opposed in none of the Pu–Pu pairs at 4.16 Å and all at 6.33 Å", "energy_meV_per_magnetic_atom": 0.1}, {"order": "spins opposed in half of the Pu–Pu pairs at 4.16 Å and none at 6.33 Å", "energy_meV_per_magnetic_atom": 4.6}, {"order": "spins opposed in all of the Pu–Pu pairs at 4.16 Å and none at 6.33 Å", "energy_meV_per_magnetic_atom": 8.6}]}, "structure": {"cell": {"a": 7.641, "b": 10.099, "c": 8.22, "beta": 116.87}, "sites": [["Ba", "4e", 0, 0.0681, 0.25], ["Cd", "4e", 0, 0.4547, 0.25], ["Pu", "4c", 0.25, 0.25, 0], ["O", "4e", 0, 0.8002, 0.25], ["O", "8f", 0.0753, 0.2964, 0.1056], ["O", "8f", 0.2331, 0.0517, 0.0758]], "relaxed_in": "r²SCAN+U (U = 1 eV on Pu)", "starting_structure": "a calculated one from the Alexandria database"}, "ground_state": {"method": "r²SCAN+U", "program": "dft", "energy_above_hull_meV_per_atom": 98}, "notes_on_the_results": {"notes": ["By their coarse meshes of k-points, the list's energies can be several meV off.", "Spins are parallel out to 4.16 Å, and opposed in half of the Pu–Pu pairs at 6.33 Å and in half at 6.51 Å. The spins form alternating (1 1 −1) layers, 5.6 Å apart. The pairs that O bridges at over 140° are Pu–O–Pu at 4.16 Å (153°), all parallel.", "This is the lowest state found from nine collinear starts. The list's distances and energies, per Pu, are from rougher runs with fewer k-points, on the structure relaxed from parallel spins. With the full k-points, and relaxed only where that promised a gain, this state lies 2.6 meV per Pu below parallel spins. Relaxing this order promised next to no gain, so its structure is the one to which the parallel start relaxed. The list leaves out further states, from +5.1 up.", "The electrons with a U may settle in several states, and this is the lowest that a search found in this cell.", "The ground state's band edges weren't searched for again with spin–orbit coupling, so its gap with that may be too wide."]}}